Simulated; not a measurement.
{"formula": "Cs2PbGeBr6", "space_group": "Fm-3m", "property": "refractive index and optical absorption", "method": {"name": "r²SCAN+rVV10 by independent particles, moved to HSE06's gap, without excitons, local fields, phonons or spin–orbit coupling", "program": "dft", "known_error": "In our tests on 54 crystals with direct gaps over 1.2 eV, it missed the refractive index measured below the gap by 3% on average, while Abbe numbers were about a quarter too high, and absorption near the edge was often only half the measured."}, "notes": ["The onsets share the error of HSE06's gap. In our tests on 56 compounds of Tl, Pb or Bi, HSE06 without spin–orbit coupling missed the measured gap by 0.5 eV on average, and was usually too wide.", "If this is a halide perovskite, its gap with the coupling is far too narrow: in our tests by 0.5 eV with germanium, and in static cubic cells by 1.1 to 2.1 with tin and 1.5 with lead.", "The remaining notes are on the crystal's structure and ground state.", "Without spin–orbit coupling, the gap in r²SCAN+rVV10 of a compound of Pb, Bi or Po can be far wider than the real one, as it is in PbTe and Bi₂Te₃.", "With spin–orbit coupling a gap in r²SCAN+rVV10 is usually too narrow, so it needn't be nearer the real one than the gap without."], "caution": "Some of these results are doubtful; see the notes after them.", "values": {"refractive_index_at_long_wavelengths": 2.31, "electronic_permittivity": 5.32, "refractive_index_at_589_nm": 2.63, "abbe_number": null, "onset_of_direct_absorption_at_1_per_μm_eV": 1.53, "onset_above_band_gap_eV": 0.03, "onset_of_direct_absorption_at_10_per_μm_eV": 2.43, "direct_absorption_at_589_nm_per_μm": 6.1, "efficiency_of_an_ideal_solar_cell_0.5_μm_thick_by_direct_absorption_percent": 30.3}, "structure": {"cell": {"a": 11.365}, "sites": [["Cs", "8c", 0.25, 0.25, 0.25], ["Pb", "4a", 0, 0, 0], ["Ge", "4b", 0.5, 0.5, 0.5], ["Br", "24e", 0.2588, 0, 0]], "relaxed_in": "r²SCAN+rVV10", "starting_structure": "a calculated one from the Alexandria database"}, "ground_state": {"method": "r²SCAN+rVV10", "program": "dft", "energy_above_hull_meV_per_atom": 22, "magnetic_order": "none"}, "notes_on_the_results": {"notes": ["Every transition is moved up by 0.28 eV, which makes the least direct gap 1.49 eV, as in HSE06. That is also its band gap.", "The transition across r²SCAN+rVV10's least direct gap, at Γ, is allowed: its Kane energy 2|p|²/m is 10.91 eV, as a mean over polarisations. That is summed over the 3 transitions within about 0.03 eV of the lowest.", "Up to 8 eV, the mean ε₂, smoothed by 0.1 eV, has peaks of 5.2 at 3.6 eV and 4.7 at 4.3 eV.", "Light of 589 nm lies above the direct gap, so the index there is the real part of a complex one, which we haven't tested and which can change fast with the wavelength. The index rises by 0.1216 from 656 to 486 nm, for an Abbe number of 13.4, which doesn't count, since the crystal absorbs at or near those wavelengths.", "Sunlight (AM1.5G) offers 29.2 mA/cm² above the band gap of 1.49 eV, of which a film 500 nm thick on a mirror, with no reflection at its front, absorbs 27.6. With only the radiative loss of a perfect absorber with that gap, a film's efficiency would be 30.3%.", "Spin–orbit coupling, which is left out, narrows the least direct gap by 0.80 eV, and may move the onsets by as much. The absorption at 589 nm could then be much stronger. A solar cell's efficiency could be far from this one."]}, "run_times": {"this_property": ["HSE06 single point (10 atoms, 4×4×4 k-mesh): 22 s on 16 vCPUs (Intel Xeon).", "r²SCAN+rVV10 single point with independent-particle optics (10 atoms, 4×4×4 k-mesh, 107 bands, k·p interpolation between the k-points): 28 s on 4 vCPUs (Intel Xeon).", "r²SCAN+rVV10 single point with independent-particle optics (10 atoms, 4×4×4 k-mesh, 1 k-point for the optics, 18 empty bands): 33 s on 4 vCPUs (Intel Xeon).", "Together these used 9.9 vCPU-minutes."]}}